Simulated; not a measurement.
{"formula": "RaPdCl5", "space_group": "Immm", "property": "relaxed structure and formation energy", "method": {"name": "r²SCAN+rVV10", "program": "dft", "known_error": "On layered crystals in our tests, it missed measured formation enthalpies by 0.08 eV per atom and volumes by 1.9% on average."}, "notes": ["A learned potential took the relaxation's first steps, and DFT finished it. No distortion of lower symmetry was looked for, except any that an order of spins or orbitals brings, so the crystal may be unstable against one.", "The hull is built from a list of measured and predicted phases of these elements, in the same method. Most of those were relaxed by a learned potential and then loosely by DFT, which in a few left the potential's cell as it was.", "In our tests the cohesive energies of 22 transition metals missed by 0.4 eV per atom on average, and a compound carries its elements' errors in proportion.", "A label such as Cl1 counts that element's sites, in the structure's order.", "The formation energy is relative to bcc Ra, fcc Pd (ferromagnetic in r²SCAN+rVV10, unlike the real metal; the moments lower that metal by about 10 meV per Pd atom) and Cl₂ molecules.", "Our list of phases has no other structure of this formula, so none was compared.", "Nearly all the compounds of Ra from which the hull is built are copies of like elements' compounds, so a missing competing phase is likelier than usual.", "Radium has no stable isotope, so this crystal is radioactive.", "Its gap is called direct or indirect in the zone of the magnetic cell, which is twice as large as the crystal's primitive cell and folds its bands.", "r²SCAN+rVV10 can choose the wrong magnetic order, or give one to a crystal that really has none."], "caution": "Some of these results are doubtful; see the notes after them.", "values": {"formation_energy_eV_per_atom": -1.668, "energy_above_hull_meV_per_atom": 0, "cohesive_energy_eV_per_atom": 3.48, "band_gap_eV": 0.21, "gap_is_direct": false, "least_direct_gap_eV": 0.39, "density_g_per_cm3": 4.64, "volume_Å3_per_atom": 26.07, "magnetic_order": "antiferromagnetic", "kind_of_order_is_decided_in_this_method": true, "net_moment_μB_per_formula_unit": 0.0, "dimensions_of_bonding": 2, "is_polar": false, "nearest_neighbours_Å": {"Pd–Cl": 2.32, "Ra–Cl": 3.34}, "neighbours": {"Ra": "10 Cl (2 at 3.34 and 8 at 3.43 Å)", "Pd": "6 Cl (4 at 2.32 and 2 at 2.53 Å) [PdCl₆ octahedron]", "Cl1": "2 Pd at 2.53 Å (180° apart) and 2 Ra at 3.34 Å", "Cl2": "1 Pd at 2.32 Å and 2 Ra at 3.43 Å"}, "lowest_mixture_of_other_formulas": [{"formula": "PdCl3", "space_group": "C2/c", "share_of_atoms": 0.571, "formation_energy_eV_per_atom": -0.661, "structure_is_by_analogy": true}, {"formula": "RaCl2", "space_group": "Pnma", "share_of_atoms": 0.429, "formation_energy_eV_per_atom": -2.971, "structure_is_by_analogy": true}], "energy_above_that_mixture_meV_per_atom": -18}, "structure": {"cell": {"a": 5.065, "b": 6.687, "c": 10.776}, "sites": [["Ra", "2a", 0, 0, 0], ["Pd", "2c", 0.5, 0.5, 0], ["Cl", "2d", 0.5, 0, 0.5], ["Cl", "8l", 0, 0.2509, 0.3516]], "relaxed_in": "r²SCAN+rVV10", "before_relaxation": {"source": "a guess, made by putting other elements into another crystal's structure, with its cell estimated from like compounds, by learned potentials and a fit to DFT's volumes", "space_group": "Immm", "cell": {"a": 5.135, "b": 6.71, "c": 10.614}, "sites": [["Ra", "2a", 0, 0, 0], ["Pd", "2c", 0.5, 0.5, 0], ["Cl", "2d", 0.5, 0, 0.5], ["Cl", "8l", 0, 0.2537, 0.3496]]}}, "notes_on_the_results": {"notes": ["Through its 10 Cl, Ra shares faces with 2 Ra and 4 Pd, and corners with 2 Ra. Through its 6 Cl, Pd shares faces with 4 Ra, and corners with 2 Pd (Pd–Cl–Pd 180°).", "The strongest bonds, judged by their lengths, form layers, and the shortest contact between those is Cl–Cl at 3.35 Å.", "The relaxed crystal is itself among the listed phases, one built by analogy with a form of BaPdCl₅.", "Its bands and formation energy have no values with spin–orbit coupling, since the further runs for that didn't find the crystal's gap again, even without the coupling. Those runs have no gap, with the coupling or without it.", "In r²SCAN+rVV10, a gap as narrow as this crystal's is often half the real one, or less."]}, "run_times": {"relaxation_and_ground_state": ["The learned potential PET-MAD, first guess at the structure, which DFT may not use (7 atoms): 16 s on 4 vCPUs (AMD EPYC).", "r²SCAN+rVV10 single point, 7 runs (7 atoms): from 12 s (135 k-points, light settings) to 60 s (72 k-points, spin-polarised) on 4 vCPUs, summing to 2.6 min.", "r²SCAN+rVV10 single point, 4 runs (14 atoms, spin-polarised, light settings): from 20 s (80 k-points) to 31 s (120 k-points) on 16 vCPUs (AMD EPYC), summing to 1.7 min.", "r²SCAN+rVV10 relaxation, 3 runs: from 23 s (7 atoms, 576 k-points, 2 steps) to 2.3 min (14 atoms, 288 k-points, spin-polarised, 3 steps) on 16 vCPUs, summing to 3.6 min.", "r²SCAN+rVV10 single point with band energies, 8 runs (14 atoms, spin-polarised): from 20 s (45 k-points, bands at 11 k-points) to 71 s (288 k-points, bands at 71 k-points) on 16 vCPUs, summing to 7.0 min.", "r²SCAN+rVV10+SOC single point with band energies (14 atoms, 45 k-points, bands at 11 k-points): 1.9 min on 16 vCPUs (AMD EPYC).", "Together these used 4.0 vCPU-hours."]}}